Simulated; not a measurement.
{"formula": "Ti5Ir6Ga", "space_group": "Immm", "property": "orbital make-up of the electronic states", "method": {"name": "r²SCAN, with Löwdin's projections of the states", "program": "our DFT code", "known_error": "In our tests on 61 crystals, our DFT code and VASP agreed within 0.05 eV on a centre and 1 point on a share nine times in ten, but another choice of orbitals often changes a share by 10 to 60% of itself, and typically moves a centre by 0.1 eV, or by 0.3 for an early metal's d and 0.7 for a metal's p."}, "notes": ["Our DFT code projects the states on free atoms' orbitals, made orthogonal by Löwdin's method, and our own script averages over energy, so counts and shares are approximate.", "A shell's centre is the mean energy of the middle 80% of its filled states, over all its element's atoms, and its marks are the means around their 10% and 90% points. Its count includes its share of the bonds, so a formally empty shell has one too.", "Energies are from the Fermi level, and states are counted down to −12 eV, or −17 for Ti 3d, Ga 4s and Ga 4p. A shell may have gaps between its marks, so its centre is a mean and needn't be a level. Weight in a distant band can pull a mark far out, and the centre too.", "Densities of states are of both spins, and are converged to about 5%, except beside narrow peaks and in dips. Those at the Fermi level are averaged over about 0.1 eV, so beside a steep edge they take in its tail.", "The rest of the states lies in shells that aren't named, such as most elements' outer s, or in no orbital, as between the atoms. Most metals' empty p shells aren't projected on, so their neighbours' counts and shares take in part of that weight.", "These states are calculated without spin–orbit coupling, which would split Ir 5d.", "The remaining notes are on the crystal's structure and ground state.", "r²SCAN can give a metal moments that are too large, or that the real one lacks, and can choose the wrong order."], "values": {"filled_shells": {"Ti 3d": {"electrons_per_atom": 2.8, "centre_eV": -2.71, "lower_mark_eV": -5.3, "upper_mark_eV": -0.4}, "Ir 5d": {"electrons_per_atom": 8.0, "centre_eV": -3.41, "lower_mark_eV": -5.3, "upper_mark_eV": -1.5}, "Ga 4s": {"electrons_per_atom": 1.2, "centre_eV": -7.9, "lower_mark_eV": -9.8, "upper_mark_eV": -1.8}, "Ga 4p": {"electrons_per_atom": 2.6, "centre_eV": -4.39, "lower_mark_eV": -7.0, "upper_mark_eV": -0.8}}, "states_at_the_fermi_level_per_eV_per_atom": 0.5, "mean_states_per_eV_per_atom_in_ranges_from_the_fermi_level": {"−1.5 to 0 eV": 0.59, "−0.3 to 0 eV": 0.57, "0 to 0.3 eV": 0.42, "0 to 1.5 eV": 0.85}, "shares_at_the_fermi_level_percent": {"Ti 3d": 60, "Ir 5d": 24, "Ga 4p": 4, "Ga 4s": 1, "the rest": 11}, "states_at_the_fermi_level_per_eV_per_atom_of_its_element": {"Ti 3d": 0.73, "Ir 5d": 0.24, "Ga 4s": 0.059, "Ga 4p": 0.24}}, "structure": {"cell": {"a": 4.15, "b": 6.874, "c": 12.345}, "sites": [["Ti", "2a", 0, 0, 0], ["Ti", "4i", 0, 0, 0.3262], ["Ti", "4j", 0.5, 0, 0.1524], ["Ir", "4h", 0, 0.2308, 0.5], ["Ir", "8l", 0, 0.2617, 0.1683], ["Ga", "2d", 0.5, 0, 0.5]], "relaxed_in": "r²SCAN", "starting_structure": "a calculated one from the Alexandria database"}, "ground_state": {"method": "r²SCAN", "program": "our DFT code", "energy_above_hull_meV_per_atom": 4, "magnetic_order": "antiferromagnetic"}, "notes_on_the_results": {"notes": ["Within 1.5 eV of the Fermi level the density of states, per eV and atom and averaged over about 0.1 eV, is highest (1.58) at the upper end of that range. Within 1.5 eV of the Fermi level it is lowest (0.38) at +0.40 eV."]}, "run_times": {"this_property": ["Our DFT code, r²SCAN single point with density of states (24 atoms, 135 k-points, 960-point k-mesh for the density of states, spin-polarised): 3.0 min on 16 vCPUs (AMD EPYC)."]}}